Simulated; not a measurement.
{"formula": "C18H15Cl6NO5", "space_group": "P1", "property": "spin–orbit splittings at the band edges", "method": {"name": "r²SCAN with spin–orbit coupling", "program": "dft", "known_error": "In our tests on 11 semiconductors with no atom heavier than tellurium, r²SCAN's split-off energies were typically 5% under the measured ones (in Carrier and Wei, arXiv:cond-mat/0403409), while its gaps are usually too narrow, and its spin splittings have had only one test against measurement (Sakano et al., arXiv:1205.3005)."}, "notes": ["The bands, and so the gap, were made self-consistent with spin–orbit coupling, with no atom moved.", "Coordinates of k are in the reciprocal axes of the conventional cell.", "The remaining notes are on the crystal's structure and ground state.", "In a crystal of molecules, the gap in r²SCAN+rVV10 was typically 35 to 45% narrower than by G₀W₀ in our tests."], "values": {"r²SCAN_gap_without_the_coupling_eV": 3.26, "r²SCAN_gap_with_the_coupling_eV": 3.25, "valence_top_at": "near k = (−0.38, 0.54, 0.17)", "conduction_bottom_at": "near k = (−0.54, 0.33, 0.21)", "valence_spin_splitting_meV": 0, "conduction_spin_splitting_meV": 0}, "structure": {"cell": {"a": 7.177, "b": 7.045, "c": 10.805, "alpha": 99.06, "beta": 104.46, "gamma": 100.96}, "sites": [["C", "1a", 0, 0, 0], ["C", "1a", -0.0185, 0.4818, 0.5849], ["C", "1a", 0.0092, 0.4897, 0.7168], ["C", "1a", 0.0354, 0.9956, 0.8668], ["C", "1a", 0.0389, 0.0082, 0.2683], ["C", "1a", 0.0664, 0.0181, 0.4015], ["C", "1a", 0.1421, 0.5455, 0.5392], ["C", "1a", 0.1994, 0.0719, 0.2221], ["C", "1a", 0.1969, 0.5631, 0.8093], ["C", "1a", 0.2544, 0.0897, 0.4901], ["C", "1a", 0.3293, 0.6195, 0.6286], ["C", "1a", 0.3562, 0.6297, 0.7614], ["C", "1a", 0.3884, 0.1423, 0.3122], ["C", "1a", 0.3805, 0.6374, 0.1729], ["C", "1a", 0.4156, 0.1501, 0.4441], ["C", "1a", 0.408, 0.6362, 0.037], ["C", "1a", 0.5419, 0.4978, 0.018], ["C", "1a", 0.8693, 0.1423, 0.0161], ["H", "1a", 0.1018, 0.1443, 0.8595], ["H", "1a", 0.1372, 0.9023, 0.8555], ["H", "1a", 0.11, 0.4871, 0.9641], ["H", "1a", 0.2815, 0.7319, 0.1896], ["H", "1a", 0.3147, 0.4881, 0.1796], ["H", "1a", 0.4842, 0.7849, 0.0338], ["H", "1a", 0.504, 0.6909, 0.8273], ["H", "1a", 0.5218, 0.6934, 0.2485], ["H", "1a", 0.562, 0.203, 0.5128], ["H", "1a", 0.6015, 0.1674, 0.9611], ["H", "1a", 0.8096, 0.4768, 0.0752], ["H", "1a", 0.8354, 0.4266, 0.5161], ["H", "1a", 0.8965, 0.936, 0.789], ["H", "1a", 0.8909, 0.948, 0.2026], ["H", "1a", 0.9267, 0.8526, 0.0072], ["O", "1a", 0.1886, 0.0687, 0.0948], ["O", "1a", 0.4789, 0.3266, 0.9553], ["O", "1a", 0.681, 0.0615, 0.9611], ["O", "1a", 0.7295, 0.5795, 0.0805], ["O", "1a", 0.9391, 0.3179, 0.0696], ["N", "1a", 0.2177, 0.5763, 0.9403], ["Cl", "1a", 0.104, 0.5289, 0.3737], ["Cl", "1a", 0.293, 0.1073, 0.6554], ["Cl", "1a", 0.5328, 0.6997, 0.5759], ["Cl", "1a", 0.5914, 0.2195, 0.2579], ["Cl", "1a", 0.8045, 0.4085, 0.7699], ["Cl", "1a", 0.864, 0.939, 0.4551]], "relaxed_in": "r²SCAN+rVV10", "starting_structure": "a measured one from the Crystallography Open Database"}, "ground_state": {"method": "r²SCAN+rVV10", "program": "dft", "energy_above_hull_meV_per_atom": 242, "magnetic_order": "none"}, "notes_on_the_results": {"notes": ["Without the coupling, neither edge is a threefold level that lies clear of the other bands, so no split-off energy is given.", "Spins at the valence edge: the band's two branches lie within 1 meV of each other. The edge lies 0.191 Å⁻¹ from the zone-boundary point k = (0.5, −0.5, 0), where time reversal makes them meet, and 3.6 meV higher than the band there. That is more than the splitting, so the edge has been moved by something else, and no linear coefficient describes it.", "Spins at the conduction edge: the band's two branches lie within 1 meV of each other. The edge lies 0.183 Å⁻¹ from the zone-boundary point k = (0.5, −0.5, 0), where time reversal makes them meet, and 9.1 meV lower than the band there. That is more than the splitting, so the edge has been moved by something else, and no linear coefficient describes it."]}, "run_times": {"this_property": ["r²SCAN single point, 2 runs (45 atoms): 10 s (24 k-points) and 22 s (84 k-points) on 16 vCPUs (AMD EPYC).", "r²SCAN single point with band energies, 3 runs (45 atoms, 24 k-points): from 21 s (bands at 39 k-points) to 40 s (bands at 111 k-points) on 16 vCPUs (AMD EPYC), summing to 83 s.", "r²SCAN+SOC single point with band energies (45 atoms, 24 k-points, with a search for the band edges over many further k-points): 2.6 min on 16 vCPUs (AMD EPYC).", "Together these used 73 vCPU-minutes."]}}